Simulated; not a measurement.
{"formula": "BaSeO4", "space_group": "Pnma", "property": "electronic permittivity and Born charges", "method": {"name": "HSE06 perturbation theory, with the ions held, on the structure from r²SCAN", "program": "dft", "known_error": "In our tests of HSE06 on 19 crystals without moments, the electronic permittivity was typically 2% from the measured one, and at worst 35% too low."}, "notes": ["The indices and the reflectance, at normal incidence, hold well below the gap and above the vibrations, and the polarisability is by Clausius and Mossotti's relation. A single permittivity is a mean over directions, and the single index and the reflectance follow from the mean electronic permittivity. The principal indices are listed lowest first, and the birefringence is their spread.", "Tensors have x along a and y in the plane of a and b, and a Born tensor is that of the atom at its site's listed position, with a row for each direction of the field. An element's sites are numbered in the structure's order.", "The structure's stability wasn't tested in HSE06.", "The remaining notes are on the crystal's structure and ground state.", "The gap in r²SCAN is typically 20 to 30% too narrow, by our tests."], "values": {"electronic_permittivity": 2.83, "refractive_index": 1.68, "principal_refractive_indices": [1.674, 1.681, 1.695], "birefringence": 0.021, "reflectance_below_the_gap": 0.065, "electronic_polarisability_Å3_per_formula_unit": 8.61, "electronic_permittivity_tensor": [[2.87, 0, 0], [0, 2.8, 0], [0, 0, 2.82]], "born_charges_e": [{"site": "Ba", "mean": 2.78, "tensor": [[2.92, 0, -0.29], [0, 2.63, 0], [-0.24, 0, 2.8]]}, {"site": "Se", "mean": 3.26, "tensor": [[3.22, 0, 0.17], [0, 3.36, 0], [0, 0, 3.19]]}, {"site": "O1", "mean": -1.46, "tensor": [[-1.44, 0, 0.36], [0, -1.25, 0], [0.41, 0, -1.7]]}, {"site": "O2", "mean": -1.48, "tensor": [[-1.99, 0, 0.53], [0, -1.12, 0], [0.51, 0, -1.34]]}, {"site": "O3", "mean": -1.55, "tensor": [[-1.35, -0.01, -0.07], [-0.02, -1.81, 0.34], [0.02, 0.32, -1.48]]}]}, "structure": {"cell": {"a": 9.043, "b": 5.694, "c": 7.383}, "sites": [["Ba", "4c", 0.1819, 0.25, 0.1583], ["Se", "4c", 0.0649, 0.25, 0.6847], ["O", "4c", 0.2022, 0.25, 0.5388], ["O", "4c", 0.4018, 0.25, 0.911], ["O", "8d", 0.0808, 0.0158, 0.8157]], "relaxed_in": "r²SCAN", "starting_structure": "a measured one from the Crystallography Open Database"}, "ground_state": {"method": "r²SCAN", "program": "dft", "energy_above_hull_meV_per_atom": 0, "magnetic_order": "none"}, "run_times": {"this_property": ["HSE06 single point (24 atoms, 8 k-points): 18 s on 16 vCPUs (AMD EPYC).", "HSE06 DFPT permittivity and Born charges with their ground state (24 atoms, 8 k-points): 6.7 min on 16 vCPUs (AMD EPYC).", "Together these used 1.9 vCPU-hours."]}}